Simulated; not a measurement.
{"series": "recombinative desorption, as the site changes (reaction: I* + H* → HI(g); crystal: Ge; face: (001)-2×1; cover of the other sites: H; site's atoms: Ge and Sn)", "what_changes": "the site", "about": "These values are gathered from the members' own records, and the series may have further members that aren't given here. A pair of members is compared in the methods that have both. The methods disagree on it if two put it in opposite orders, each by more than any stated margin, and it's otherwise too close to tell if one is within that margin. Signs are counted likewise. A percentage is null where the mean size is within the margin. Agreement between methods doesn't show that they're right.", "quantities": [{"quantity": "the largest rise on the whole way from the reactants to the products, any desorption included, in eV", "methods_and_checks": [{"for": ["at facing atoms of two dimer rows (Ge–I and Sn–H)"], "about": "Plane-wave PAW DFT on slabs in the DFT code, with no zero-point terms. A learned potential proposed the structures, r²SCAN+rVV10 converged them, and any other method is a single point on those. This sort of step missed our check against measurements. Against 6 measured barriers to the desorption of H₂ from Si, Ge and diamond, and of HCl and HBr from Ge, with zero-point terms added and the lowest of our mechanisms for each, r²SCAN+rVV10 was off by 0.33 eV on average (15% of their mean size), and too high in 4. On the same structures the error was 0.34 eV (15%) in HSE06-D3(BJ), 0.43 eV (19%) in rev-vdW-DF2, 0.49 eV (21%) in RPBE. Of 8 differences over 0.3 eV between those cases, r²SCAN+rVV10 had the right sign in 8, and was off by 0.63 eV (39%) on average. Most of the references rest on desorption peaks with an assumed prefactor, and are uncertain by about 15%. The largest misses, on diamond, are each for one mechanism. RPBE has no dispersion term, so can put a state that dispersion binds, as it does a large adsorbed molecule, far too high. The methods' agreement is therefore also counted without it."}, {"for": ["at neighbouring atoms of two dimers in one row (Ge–I and Sn–H)", "at the two atoms of one dimer (Ge–I and Sn–H)"], "about": "Plane-wave PAW DFT on slabs in the DFT code, with no zero-point terms. A learned potential proposed the structures, r²SCAN+rVV10 converged them, and any other method is a single point on those. This sort of step missed our check against measurements. Against 6 measured barriers to the desorption of H₂ from Si, Ge and diamond, and of HCl and HBr from Ge, with zero-point terms added and the lowest of our mechanisms for each, r²SCAN+rVV10 was off by 0.33 eV on average (15% of their mean size), and too high in 4. On the same structures the error was 0.34 eV (15%) in HSE06-D3(BJ), 0.43 eV (19%) in rev-vdW-DF2, 0.49 eV (21%) in RPBE. Of 8 differences over 0.3 eV between those cases, r²SCAN+rVV10 had the right sign in 8, and was off by 0.63 eV (39%) on average. Most of the references rest on desorption peaks with an assumed prefactor, and are uncertain by about 15%. The largest misses, on diamond, are each for one mechanism. RPBE has no dispersion term, so can put a state that dispersion binds, as it does a large adsorbed molecule, far too high. The methods' agreement is therefore also counted without it. A value “on a cluster” is a hybrid's on the slab, corrected to the named method on a cluster that is cut from it, and so isn't independent of that hybrid's."}], "members": [{"member": "at facing atoms of two dimer rows (Ge–I and Sn–H)", "note": "No saddle was found. Its own record lists a doubt.", "r²SCAN+rVV10": 2.38, "HSE06-D3(BJ)": 2.53, "rev-vdW-DF2": 2.18, "RPBE": 1.87}, {"member": "at neighbouring atoms of two dimers in one row (Ge–I and Sn–H)", "note": "No saddle was found.", "r²SCAN+rVV10": 2.26, "HSE06-D3(BJ)": 2.37, "rev-vdW-DF2": 1.82, "RPBE": 1.47, "ωB97M-V on a cluster": 2.42}, {"member": "at the two atoms of one dimer (Ge–I and Sn–H)", "r²SCAN+rVV10": 2.06, "HSE06-D3(BJ)": 2.14, "rev-vdW-DF2": 1.65, "RPBE": 1.28, "ωB97M-V on a cluster": 2.18}], "agreement": {"margin": 0.03, "all methods but RPBE and ωB97M-V on a cluster": {"on_each_member's_sign": {"agree": 3, "disagree": 0}, "on_each_pair's_order": {"agree": 3, "disagree": 0}}, "all methods": {"on_each_member's_sign": {"agree": 3, "disagree": 0}, "on_each_pair's_order": {"agree": 3, "disagree": 0}}, "HSE06-D3(BJ) against r²SCAN+rVV10": {"on_each_member's_sign": {"agree": 3, "disagree": 0}, "on_each_pair's_order": {"agree": 3, "disagree": 0}, "mean_difference": 0.113, "mean_absolute_difference_as_percent_of_the_mean_size": 5.1, "mean_absolute_difference_in_changes_between_members_as_percent_of_their_mean_size": 21.9}, "rev-vdW-DF2 against r²SCAN+rVV10": {"on_each_member's_sign": {"agree": 3, "disagree": 0}, "on_each_pair's_order": {"agree": 3, "disagree": 0}, "mean_difference": -0.35, "mean_absolute_difference_as_percent_of_the_mean_size": 15.7, "mean_absolute_difference_in_changes_between_members_as_percent_of_their_mean_size": 75.0}, "RPBE against r²SCAN+rVV10": {"on_each_member's_sign": {"agree": 3, "disagree": 0}, "on_each_pair's_order": {"agree": 3, "disagree": 0}, "mean_difference": -0.693, "mean_absolute_difference_as_percent_of_the_mean_size": 31.0, "mean_absolute_difference_in_changes_between_members_as_percent_of_their_mean_size": 87.5}, "ωB97M-V on a cluster against r²SCAN+rVV10": {"on_each_member's_sign": {"agree": 2, "disagree": 0}, "on_each_pair's_order": {"agree": 1, "disagree": 0}, "mean_difference": 0.14, "mean_absolute_difference_as_percent_of_the_mean_size": 6.5, "mean_absolute_difference_in_changes_between_members_as_percent_of_their_mean_size": 20.0}}}, {"quantity": "the reaction energy, in eV", "methods_and_checks": [{"for": ["at facing atoms of two dimer rows (Ge–I and Sn–H)"], "about": "Plane-wave PAW DFT on slabs in the DFT code, with no zero-point terms. A learned potential proposed the structures, r²SCAN+rVV10 converged them, and any other method is a single point on those. This sort of step missed our check against measurements. Against 6 measured barriers to the desorption of H₂ from Si, Ge and diamond, and of HCl and HBr from Ge, with zero-point terms added and the lowest of our mechanisms for each, r²SCAN+rVV10 was off by 0.33 eV on average (15% of their mean size), and too high in 4. On the same structures the error was 0.34 eV (15%) in HSE06-D3(BJ), 0.43 eV (19%) in rev-vdW-DF2, 0.49 eV (21%) in RPBE. Of 8 differences over 0.3 eV between those cases, r²SCAN+rVV10 had the right sign in 8, and was off by 0.63 eV (39%) on average. Most of the references rest on desorption peaks with an assumed prefactor, and are uncertain by about 15%. The largest misses, on diamond, are each for one mechanism. RPBE has no dispersion term, so can put a state that dispersion binds, as it does a large adsorbed molecule, far too high. The methods' agreement is therefore also counted without it."}, {"for": ["at neighbouring atoms of two dimers in one row (Ge–I and Sn–H)", "at the two atoms of one dimer (Ge–I and Sn–H)"], "about": "Plane-wave PAW DFT on slabs in the DFT code, with no zero-point terms. A learned potential proposed the structures, r²SCAN+rVV10 converged them, and any other method is a single point on those. This sort of step missed our check against measurements. Against 6 measured barriers to the desorption of H₂ from Si, Ge and diamond, and of HCl and HBr from Ge, with zero-point terms added and the lowest of our mechanisms for each, r²SCAN+rVV10 was off by 0.33 eV on average (15% of their mean size), and too high in 4. On the same structures the error was 0.34 eV (15%) in HSE06-D3(BJ), 0.43 eV (19%) in rev-vdW-DF2, 0.49 eV (21%) in RPBE. Of 8 differences over 0.3 eV between those cases, r²SCAN+rVV10 had the right sign in 8, and was off by 0.63 eV (39%) on average. Most of the references rest on desorption peaks with an assumed prefactor, and are uncertain by about 15%. The largest misses, on diamond, are each for one mechanism. RPBE has no dispersion term, so can put a state that dispersion binds, as it does a large adsorbed molecule, far too high. The methods' agreement is therefore also counted without it. A value “on a cluster” is a hybrid's on the slab, corrected to the named method on a cluster that is cut from it, and so isn't independent of that hybrid's."}], "members": [{"member": "at facing atoms of two dimer rows (Ge–I and Sn–H)", "note": "Its own record lists a doubt.", "r²SCAN+rVV10": 2.38, "HSE06-D3(BJ)": 2.53, "rev-vdW-DF2": 2.18, "RPBE": 1.8}, {"member": "at neighbouring atoms of two dimers in one row (Ge–I and Sn–H)", "r²SCAN+rVV10": 2.26, "HSE06-D3(BJ)": 2.37, "rev-vdW-DF2": 1.82, "RPBE": 1.47, "ωB97M-V on a cluster": 2.42}, {"member": "at the two atoms of one dimer (Ge–I and Sn–H)", "r²SCAN+rVV10": 2.06, "HSE06-D3(BJ)": 2.14, "rev-vdW-DF2": 1.65, "RPBE": 1.28, "ωB97M-V on a cluster": 2.18}], "agreement": {"margin": 0.03, "all methods but RPBE and ωB97M-V on a cluster": {"on_each_member's_sign": {"agree": 3, "disagree": 0}, "on_each_pair's_order": {"agree": 3, "disagree": 0}}, "all methods": {"on_each_member's_sign": {"agree": 3, "disagree": 0}, "on_each_pair's_order": {"agree": 3, "disagree": 0}}, "HSE06-D3(BJ) against r²SCAN+rVV10": {"on_each_member's_sign": {"agree": 3, "disagree": 0}, "on_each_pair's_order": {"agree": 3, "disagree": 0}, "mean_difference": 0.113, "mean_absolute_difference_as_percent_of_the_mean_size": 5.1, "mean_absolute_difference_in_changes_between_members_as_percent_of_their_mean_size": 21.9}, "rev-vdW-DF2 against r²SCAN+rVV10": {"on_each_member's_sign": {"agree": 3, "disagree": 0}, "on_each_pair's_order": {"agree": 3, "disagree": 0}, "mean_difference": -0.35, "mean_absolute_difference_as_percent_of_the_mean_size": 15.7, "mean_absolute_difference_in_changes_between_members_as_percent_of_their_mean_size": 75.0}, "RPBE against r²SCAN+rVV10": {"on_each_member's_sign": {"agree": 3, "disagree": 0}, "on_each_pair's_order": {"agree": 3, "disagree": 0}, "mean_difference": -0.717, "mean_absolute_difference_as_percent_of_the_mean_size": 32.1, "mean_absolute_difference_in_changes_between_members_as_percent_of_their_mean_size": 65.6}, "ωB97M-V on a cluster against r²SCAN+rVV10": {"on_each_member's_sign": {"agree": 2, "disagree": 0}, "on_each_pair's_order": {"agree": 1, "disagree": 0}, "mean_difference": 0.14, "mean_absolute_difference_as_percent_of_the_mean_size": 6.5, "mean_absolute_difference_in_changes_between_members_as_percent_of_their_mean_size": 20.0}}}]}